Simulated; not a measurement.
{"formula": "ScCu", "space_group": "Pm-3m", "property": "relaxed structure and ground state", "method": {"name": "revPBE+D3", "program": "dft", "in_general": "The crystal is relaxed with density functional theory in a plane-wave PAW code, using revPBE+D3, with spin. That is revPBE, a GGA functional, with the D3(BJ) correction for dispersion forces. DFT starts from a learned potential's guess (PET-MAD or PET-OMat) where that lies near the starting structure, and from the starting structure too where the guess goes far. A few collinear magnetic orders are tried wherever a moment survives, and the relaxation keeps the starting symmetry unless such an order lowers it. All this is at 0 K, for perfectly ordered crystals, without zero-point energy, spin–orbit coupling or a Hubbard U."}, "values": {"volume_Å3_per_atom": 16.08, "density_g_per_cm3": 5.6, "formation_energy_eV_per_atom": -0.252, "band_gap_eV": 0.0, "magnetic_order": "none"}, "structure": {"cell": {"a": 3.18}, "sites": [["Sc", "1a", 0, 0, 0], ["Cu", "1b", 0.5, 0.5, 0.5]], "relaxed_in": "revPBE+D3", "starting_structure": "a measured one from the Crystallography Open Database", "before_relaxation": {"space_group": "Pm-3m", "cell": {"a": 3.256}, "sites": [["Sc", "1a", 0, 0, 0], ["Cu", "1b", 0.5, 0.5, 0.5]]}}, "measured": ["Measured at an unlisted temperature: a = 3.256 Å (Transactions of the Metallurgical Society of AIME 224, 1082, 1962; COD 1523972). The relaxed volume is 6.8% smaller."], "notes_on_the_results": {"notes": ["Relaxed ScCu: space group Pm-3m, 2 atoms in the primitive cell, 16.08 Å³ per atom, 5.60 g/cm³", "Neighbours: Sc has 8 Cu at 2.75 Å and 6 Sc at 3.18 Å. Cu has 8 Sc at 2.75 Å and 6 Cu at 3.18 Å.", "Formation energy: −0.252 eV per atom, from hcp Sc (space group P6_3/mmc) and fcc Cu (space group Fm-3m).", "Magnetism: no moments. No lower state came from starting with parallel or opposed spins.", "Band gap (revPBE+D3): none, so it is a metal. The density of states at the Fermi level, averaged over about 0.1 eV, is 0.62 per eV per atom."]}, "run_times": {"this_calculation": ["revPBE+D3 single point, 9 runs: from 4 s (2 atoms, 13×13×13 k-mesh, light settings) to 8 s (4 atoms, 1,024 k-points, spin-polarised, light settings) on 4 vCPUs (Intel Xeon), summing to 49 s.", "revPBE+D3 relaxation, 2 runs (2 atoms): 7 s (2,916 k-points, 5 steps) and 9 s (6,912 k-points, 4 steps) on 4 vCPUs (Intel Xeon).", "revPBE+D3 single point with band energies (2 atoms, 1,372 k-points, bands at 231 k-points): 7 s on 4 vCPUs (Intel Xeon).", "s-dftd3, D3 dispersion energies at several volumes (2 atoms): 1 s on 4 vCPUs (Intel Xeon).", "Together these used 4.9 vCPU-minutes."]}}